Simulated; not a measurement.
{"formula": "CuGaF6", "space_group": "R-3", "property": "magnetic ordering temperature, exchange couplings and magnons", "method": {"name": "r²SCAN fit to collinear orders' energies, with a classical Monte Carlo", "program": "The DFT code and UppASD 6.0.2", "known_error": "Our tests had too few crystals with such spins to give its error."}, "notes": ["The couplings are from the energies of collinear orders, with the relaxed crystal held. 20 runs were made, in cells of up to 32 atoms. The k-meshes have 25 to 60 points.", "The Curie–Weiss temperature is much rougher than an ordering temperature, and can have the wrong sign where couplings compete.", "With the same couplings, quantum spins S would have mean-field and Curie–Weiss temperatures (S + 1)/S times as large as these classical ones.", "The remaining notes are on the crystal's structure and ground state.", "r²SCAN can choose the wrong magnetic order, or give one to a crystal that really has none."], "caution": "Some of these results are doubtful; see the notes after them.", "structure": {"cell": {"a": 4.853, "c": 13.079}, "sites": [["Cu", "3a", 0, 0, 0], ["Ga", "3b", 0, 0, 0.5], ["F", "18f", 0.0009, 0.3669, 0.7501]], "relaxed_in": "r²SCAN", "starting_structure": "a calculated one, made by putting other elements into a structure from the Materials Project or the Crystallography Open Database and relaxing it with the learned potential PET-OMat"}, "values": {"neel_temperature_K": null}, "ground_state": {"method": "r²SCAN", "program": "dft", "energy_above_hull_meV_per_atom": 21, "magnetic_order": "antiferromagnetic"}, "notes_on_the_results": {"notes": ["This fit gave KCuF₃ five times its measured temperature, so with spins on Cu none of the figures below is given as a value.", "They are fitted to E = −Σ J e·e over pairs of unit vectors, so a positive J favours parallel spins. There are 7 couplings, out to 9.2 Å, which take in those of longer bonds. Of the couplings, 3 are too small to tell from none, and taken as none. The fit misses the energies by 0.00 meV per spin, where those energies span 2.8 meV per spin. The spins are Cu 2.0 μB, by the orders' net moments.", "The chief couplings in meV, each with the first atom's number of such neighbours and how their spins lie: Cu–Cu +0.40 (6 at 4.85 Å, parallel), −0.24 (6 at 5.18 Å, opposed), −0.13 (6 at 7.10 Å, opposed), −0.01 (6 at 8.41 Å, parallel).", "All of one atom's couplings add up to: Cu +4.57 meV. In such a sum each counts as positive where it favours this order. In the model, parallel spins lie 2.2 meV per spin above this order, with the structure held.", "In the model this order is stable against every small turn, so no spiral, canting or other order lies lower.", "In a classical Monte Carlo (UppASD) it orders at 15 K, against 18 K in mean field. The Curie–Weiss temperature is +0.37 K.", "Magnons, by UppASD's linear spin-wave theory without anisotropy: their band is 5.8 meV wide, and long waves travel at 1.5 km/s.", "The remaining notes are on the crystal's structure and ground state.", "Without a U, the gap in r²SCAN of a compound with moments on an open d shell can be several times too narrow."]}, "run_times": {"this_property": ["r²SCAN single point, 4 runs (spin-polarised): from 8 s (16 atoms, 50 k-points) to 15 s (32 atoms, 25 k-points) on 4 vCPUs (AMD EPYC), summing to 47 s.", "r²SCAN single point, 16 runs (spin-polarised): from 9 s to 27 s (both of those: 32 atoms, 30 k-points) on 16 vCPUs (AMD EPYC), summing to 3.8 min.", "UppASD, classical Heisenberg Monte Carlo temperature scan with the model's ground state and spin waves (2 spins and 24 couplings per cell, supercells of some thousands of spins): 16 s on 16 vCPUs (Intel Xeon).", "Together these used 68 vCPU-minutes."]}}